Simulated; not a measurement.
{"formula": "Sc2CrRh9", "space_group": "P4/mmm", "property": "plasma frequency and Fermi velocity", "method": {"name": "r²SCAN", "program": "The DFT code and BoltzTraP2 26.3.1", "known_error": "In our tests on 28 metals, its plasma frequencies missed the measured ones by 13% in the median and were mostly too high, most of all in the magnets Fe and FeSn, at 1.7 and 2.6 times the measured."}, "notes": ["BoltzTraP2 interpolated the bands from 7560 irreducible k-points. The sums over the Fermi surface are at 300 K, without spin–orbit coupling. The plasma frequency is Drude's, unscreened. All electrons are taken to have one mean free path λ, which isn't calculated. Correlations that make electrons heavier are left out.", "These are the figures of the magnetic order that is given, and can change much with that order.", "The remaining notes are on the crystal's structure and ground state.", "r²SCAN puts the magnetic metals Cr, Fe and Co too low in energy beside many of their compounds, so one that has been made can seem unstable, most of all where that element is among its competing phases.", "r²SCAN can give a metal moments that are too large, or that the real one lacks, and can choose the wrong order."], "values": {"plasma_frequency_eV": 4.15, "rms_fermi_velocity_1e5_m_per_s": 3.31, "resistivity_times_mean_free_path_1e-16_ohm_m2": 10.8, "lowest_plasma_frequency_eV": 3.31, "highest_plasma_frequency_eV": 4.51, "resistivity_times_mean_free_path_along_best_axis_1e-16_ohm_m2": 9.12, "resistivity_times_mean_free_path_along_worst_axis_1e-16_ohm_m2": 17.0}, "structure": {"cell": {"a": 3.852, "c": 11.632}, "sites": [["Sc", "2g", 0, 0, 0.3328], ["Cr", "1a", 0, 0, 0], ["Rh", "1c", 0.5, 0.5, 0], ["Rh", "2e", 0, 0.5, 0.5], ["Rh", "2h", 0.5, 0.5, 0.3293], ["Rh", "4i", 0, 0.5, 0.1569]], "relaxed_in": "r²SCAN", "starting_structure": "a calculated one from the Alexandria database"}, "ground_state": {"method": "r²SCAN", "program": "dft", "energy_above_hull_meV_per_atom": 8, "magnetic_order": "antiferromagnetic"}, "notes_on_the_results": {"notes": ["The plasma frequency is 4.51 eV in the ab plane and 3.31 along c, with a root mean square of 4.15. On their own k-mesh, these sums have 0.87 states per eV and atom at the Fermi level.", "The resistivity times λ is 9.12 × 10⁻¹⁶ Ω m² in the ab plane and 17.0 along c, with a harmonic mean of 10.8."]}, "run_times": {"this_property": ["r²SCAN single point with band energies, 70 runs (24 atoms, 294 k-points, spin-polarised): from 49 s (bands at 32 k-points) to 3.5 min (bands at 216 k-points) on 16 vCPUs, summing to 2.1 h.", "BoltzTraP2, band interpolation and Boltzmann transport, 6 runs (24 atoms, 50 bands): from 5 s (32 irreducible k-points) to 92 s (2,763 irreducible k-points) on 4 vCPUs (AMD EPYC), summing to 2.4 min.", "BoltzTraP2, band interpolation and Boltzmann transport (24 atoms, 50 bands, 7,560 irreducible k-points): 6.0 min on 32 vCPUs (AMD EPYC).", "Together these used 37 vCPU-hours."]}}